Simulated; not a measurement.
{"material": "amorphous SiO₂/largely crystalline HfO₂ with an oxide layer of 75% Tm and 25% Po", "family": "dipole layers between amorphous silica and largely crystalline hafnia", "design": {"dopant": "Po", "codopant": "Tm", "share": 75}, "added_cations_1e14_per_cm2": {"Po": 1.81, "Tm": 5.44}, "method": "Learned potentials made this structure. NEP89 quenched the two films, and PET-MAD relaxed them, and then, with every mass set to 25 u, melted the middle of the stack at 5000 K, held it at 3200 K for 4.5 ps, cooled it to 1400 K in 9 ps and then to 100 K, and relaxed it. r²SCAN in our DFT code at 500 eV (PAW, Γ point, dipole correction) then relaxed it for up to 12 steps, towards 0.12 eV/Å. Atoms tagged 0 stayed where the potentials put them, and those tagged 2 moved as one body. The undoped stacks' and crystalline oxides' values were calculated beforehand in our DFT code, with the same PAW files. A threshold shift is the vacuum step of a blank, which is the same stack with a layer of HfO₂, less this stack's. The learned potential is poor for open 4f shells, so it melted Lu in place of Tm, and only the DFT relaxation tells the two apart. There Tm is trivalent, with its 4f electrons held in the core, so their levels are left out of the gap.", "check_against_measurements": "This method missed its check: for six elements, differences between mean shifts were 0.32 V off, where 0.25 was allowed and predicting no change gives 0.44. That supports a large change's direction, and not its size. The other quantities are unchecked. No measured shift was compared for Po. No measured shift was compared for Tm.", "limits": "There is no silicon channel, gate metal or fixed charge, and the layer was put at the interface by hand. The potentials have no explicit long-range electrostatics. PET-MAD's energies favour large dipoles more than r²SCAN's do, so it probably exaggerates differences between layers. The slab's free faces can set its gap. The melt's height is fixed by an assumed volume for each oxide, which the added thickness mostly repeats.", "note": "This is one small glass. Its step scatters from glass to glass by 0.6 to 1.2 V, depending on the layer, so only the mean of many is a prediction. A state's shares are as our DFT code divides it among the atoms, and another division would give other shares.", "caution": "Some of these results are doubtful; see the notes after them.", "zero_of_the_shifts": "The blank only adds HfO₂ to HfO₂, which should shift nothing, yet its vacuum step lies 0.26 ± 0.05 V from that of the stack with no layer, for an unknown cause. So the zero of these shifts is unsure by about that much, and those from the blank were mostly more negative than the measured ones.", "threshold_shift_of_all_cells_V": {"mean": -0.529, "standard_error": 0.073, "cells": 125, "mean_from_the_stack_with_no_layer": -0.262}, "r2SCAN": {"vacuum_step_hafnia_less_silica_eV": -1.917, "slab_gap_eV": 3.166, "highest_filled_state_shares": {"Si": 0.03, "O": 0.95, "Hf": 0.0, "Tm": 0.02, "Po": 0.0}, "lowest_empty_state_shares": {"Si": 0.01, "O": 0.47, "Hf": 0.05, "Tm": 0.02, "Po": 0.45}, "threshold_shift_V": 0.65, "largest_force_left_eV_per_angstrom": 0.166, "dopants": {"Po": {"effective_coordination_number": 3.35, "oxygen_bond_angstrom": 2.058, "share_of_its_oxygens_on_Si": 0.33, "share_of_its_oxygens_on_Hf": 0.33}, "Tm": {"effective_coordination_number": 5.42, "oxygen_bond_angstrom": 2.219, "share_of_its_oxygens_on_Si": 0.52, "share_of_its_oxygens_on_Hf": 0.66}}, "Si_O_Si_bridges": 39, "oxygens_on_one_Si": 18, "O_O_bonds": 0}, "structure_from_the_learned_potentials": {"cell_angstrom": [10.5, 10.5, 29.0], "elements": "Si O Si O O O O O O Si O O Si O O O Si O O O Si O O O Si O O O O O Si O Si Si Si Si Si Si O O O O O Si Si O O O Si O O Si O Si Si O O Si O Si O O O O Si O O O O O Si O O O O Hf O O O O Hf O O Hf O Hf Hf O O O O O Hf O Hf O Hf O Hf Hf Hf O Hf O Hf O Hf O Hf O O Hf O O Hf O Hf O O O O O O Hf Hf Hf Hf O O O O Hf O O O O O O O O O Hf O O Tm O O O O O O O O Tm Po O O Tm Tm Po Tm O O O Tm", "tags": "110101100111101110000000111110101111000111001001001010011001101110010001122221121222121211112112111212122211222112112211121112211222222211112212111111111111111111111", "positions_angstrom": [[9.436, 0.238, 16.888], [7.542, 2.89, 12.758], [9.562, 9.841, 6.372], [0.882, 5.56, 10.532], [8.583, 8.67, 5.764], [9.962, 3.207, 11.585], [1.087, 1.438, 11.978], [3.155, 3.699, 7.927], [9.185, 4.072, 5.667], [2.39, 5.36, 11.148], [1.081, 10.134, 9.766], [0.093, 7.853, 11.499], [7.814, 7.43, 9.439], [2.905, 9.26, 7.66], [3.515, 9.123, 10.239], [5.87, 3.651, 9.719], [2.214, 9.132, 9.215], [1.441, 1.63, 7.363], [7.373, 2.01, 5.847], [2.531, 6.176, 7.377], [7.741, 3.559, 6.298], [5.068, 5.57, 7.657], [2.299, 7.861, 5.436], [6.284, 1.317, 8.118], [2.126, 0.588, 12.934], [1.21, 2.782, 9.615], [9.335, 6.859, 9.356], [2.717, 6.294, 12.422], [8.372, 9.789, 12.706], [8.574, 0.166, 7.389], [7.14, 9.008, 11.999], [7.752, 3.458, 7.954], [4.145, 9.551, 11.683], [6.899, 2.577, 9.009], [2.396, 5.502, 16.612], [8.381, 3.188, 11.383], [7.122, 0.737, 6.862], [2.515, 6.272, 5.759], [0.587, 4.054, 7.383], [0.346, 0.969, 16.591], [3.523, 0.509, 12.116], [3.423, 5.466, 9.841], [2.121, 0.061, 5.459], [1.067, 1.28, 5.794], [6.391, 5.008, 10.55], [4.037, 5.784, 5.282], [10.129, 0.573, 5.459], [1.452, 7.677, 9.235], [3.575, 5.255, 8.211], [0.416, 9.106, 6.884], [5.486, 5.132, 11.883], [7.108, 8.424, 6.463], [7.942, 4.658, 10.91], [5.492, 5.781, 6.096], [1.964, 9.177, 6.334], [6.766, 7.814, 13.076], [7.856, 8.598, 10.565], [1.657, 3.068, 8.099], [7.347, 8.009, 8.022], [1.005, 2.87, 11.201], [6.59, 6.419, 9.811], [6.373, 9.893, 6.304], [3.825, 8.535, 12.897], [2.217, 3.814, 11.733], [0.277, 7.016, 10.137], [0.985, 2.749, 5.085], [1.237, 5.369, 5.211], [7.906, 2.102, 10.224], [6.233, 7.219, 5.83], [6.572, 4.59, 5.77], [0.334, 4.105, 5.782], [5.762, 9.754, 11.561], [7.731, 1.542, 20.312], [2.406, 8.195, 22.095], [0.644, 3.261, 23.91], [4.155, 7.081, 22.381], [5.901, 5.674, 21.896], [8.869, 1.304, 18.045], [4.121, 1.567, 20.197], [7.66, 0.454, 23.847], [5.881, 0.057, 19.735], [4.151, 3.265, 23.908], [0.65, 0.452, 23.853], [4.149, 1.83, 22.383], [1.373, 4.322, 16.954], [0.655, 7.078, 22.388], [9.437, 5.404, 19.758], [7.647, 3.264, 23.906], [6.132, 4.195, 18.164], [9.614, 9.427, 17.91], [4.148, 9.566, 19.589], [4.004, 4.277, 19.696], [9.398, 4.414, 23.483], [2.232, 6.253, 15.202], [5.826, 5.548, 19.818], [2.394, 0.418, 21.898], [9.406, 0.151, 19.853], [0.781, 6.888, 20.248], [1.529, 7.718, 13.855], [2.397, 4.413, 23.483], [2.473, 0.301, 19.691], [5.899, 2.946, 22.088], [2.45, 5.571, 19.834], [4.148, 5.705, 23.849], [0.645, 1.828, 22.381], [4.162, 8.513, 23.91], [7.597, 2.934, 18.84], [2.588, 1.694, 18.047], [5.9, 4.415, 23.477], [7.655, 8.514, 23.908], [5.906, 8.198, 22.086], [0.692, 8.11, 18.592], [4.226, 10.242, 16.268], [9.398, 5.674, 21.902], [4.276, 2.915, 18.195], [7.627, 4.316, 20.249], [9.408, 9.666, 23.479], [9.409, 8.196, 22.094], [9.177, 3.988, 18.242], [0.636, 9.509, 20.031], [2.322, 1.2, 14.397], [0.66, 8.51, 23.915], [10.189, 7.542, 14.292], [7.608, 7.963, 18.306], [2.217, 0.206, 16.126], [7.651, 1.83, 22.377], [5.908, 9.663, 23.478], [7.59, 6.798, 20.127], [5.786, 4.698, 14.478], [5.903, 0.421, 21.896], [7.646, 5.706, 23.855], [7.655, 7.081, 22.382], [4.152, 0.454, 23.851], [2.396, 2.942, 22.098], [9.404, 0.42, 21.891], [2.392, 5.67, 21.9], [4.78, 2.497, 16.248], [4.808, 7.267, 15.628], [2.16, 9.501, 17.982], [9.514, 6.916, 18.4], [0.649, 5.703, 23.86], [2.407, 9.663, 23.483], [7.733, 9.495, 19.875], [9.398, 2.948, 22.09], [8.367, 8.362, 14.637], [1.861, 8.976, 15.399], [0.577, 1.544, 20.054], [3.863, 4.868, 17.016], [1.29, 9.69, 12.926], [5.94, 1.621, 18.389], [2.223, 6.676, 17.945], [0.782, 4.384, 19.746], [5.802, 6.873, 18.279], [4.268, 8.403, 17.519], [5.923, 0.846, 16.034], [5.821, 1.284, 14.055], [8.505, 10.278, 15.699], [5.902, 5.688, 16.401], [4.816, 6.773, 13.49], [5.543, 3.176, 13.177], [10.269, 9.888, 11.419], [7.606, 7.287, 16.38], [4.119, 6.747, 20.307], [6.19, 9.449, 17.916], [0.542, 2.858, 18.146]]}, "structure_after_r2SCAN": {"cell_angstrom": [10.5, 10.5, 29.0], "elements": "Si O Si O O O O O O Si O O Si O O O Si O O O Si O O O Si O O O O O Si O Si Si Si Si Si Si O O O O O Si Si O O O Si O O Si O Si Si O O Si O Si O O O O Si O O O O O Si O O O O Hf O O O O Hf O O Hf O Hf Hf O O O O O Hf O Hf O Hf O Hf Hf Hf O Hf O Hf O Hf O Hf O O Hf O O Hf O Hf O O O O O O Hf Hf Hf Hf O O O O Hf O O O O O O O O O Hf O O Tm O O O O O O O O Tm Po O O Tm Tm Po Tm O O O Tm", "tags": "110101100111101110000000111110101111000111001001001010011001101110010001122221121222121211112112111212122211222112112211121112211222222211112212111111111111111111111", "positions_angstrom": [[10.2, 0.213, 16.529], [7.675, 2.868, 12.77], [9.562, 9.841, 6.372], [0.904, 5.569, 10.489], [8.583, 8.67, 5.764], [10.042, 3.131, 11.599], [1.298, 1.47, 11.983], [3.155, 3.699, 7.927], [9.185, 4.072, 5.667], [2.419, 5.394, 11.081], [1.311, 10.163, 9.769], [0.068, 7.916, 11.355], [7.881, 7.368, 9.378], [2.905, 9.26, 7.66], [3.656, 8.89, 10.164], [5.908, 3.616, 9.739], [2.326, 9.063, 9.2], [1.441, 1.63, 7.363], [7.373, 2.01, 5.847], [2.531, 6.176, 7.377], [7.741, 3.559, 6.298], [5.068, 5.57, 7.657], [2.299, 7.861, 5.436], [6.284, 1.317, 8.118], [2.433, 0.563, 12.737], [1.251, 2.789, 9.625], [9.38, 6.758, 9.234], [2.809, 6.405, 12.252], [8.546, 9.816, 12.574], [8.574, 0.166, 7.389], [7.338, 8.978, 11.877], [7.752, 3.458, 7.954], [4.353, 9.451, 11.521], [6.925, 2.556, 9.008], [3.219, 5.512, 16.272], [8.461, 3.15, 11.368], [7.122, 0.737, 6.862], [2.515, 6.272, 5.759], [0.587, 4.054, 7.383], [1.11, 0.978, 16.302], [3.721, 0.437, 11.779], [3.465, 5.473, 9.818], [2.121, 0.061, 5.459], [1.067, 1.28, 5.794], [6.453, 4.965, 10.554], [4.037, 5.784, 5.282], [10.129, 0.573, 5.459], [1.467, 7.673, 9.17], [3.575, 5.255, 8.211], [0.416, 9.106, 6.884], [5.53, 5.061, 11.873], [7.108, 8.424, 6.463], [8.011, 4.62, 10.911], [5.492, 5.781, 6.096], [1.964, 9.177, 6.334], [7.065, 7.775, 12.963], [8.032, 8.554, 10.463], [1.657, 3.068, 8.099], [7.347, 8.009, 8.022], [1.098, 2.892, 11.209], [6.662, 6.377, 9.814], [6.373, 9.893, 6.304], [4.084, 8.538, 12.842], [2.27, 3.881, 11.738], [0.285, 7.01, 10.052], [0.985, 2.749, 5.085], [1.237, 5.369, 5.211], [7.963, 2.083, 10.205], [6.233, 7.219, 5.83], [6.572, 4.59, 5.77], [0.334, 4.105, 5.782], [5.952, 9.65, 11.38], [8.525, 1.562, 19.926], [3.234, 8.216, 21.712], [1.472, 3.283, 23.527], [4.983, 7.103, 21.998], [6.729, 5.696, 21.513], [9.605, 1.279, 17.659], [4.937, 1.629, 19.8], [8.488, 0.476, 23.464], [6.74, 0.103, 19.354], [4.979, 3.287, 23.525], [1.478, 0.474, 23.469], [4.977, 1.852, 22.0], [2.126, 4.371, 16.507], [1.483, 7.1, 22.005], [10.269, 5.396, 19.38], [8.475, 3.286, 23.523], [6.946, 4.192, 17.778], [10.405, 9.421, 17.561], [4.998, 9.626, 19.338], [4.854, 4.274, 19.338], [10.226, 4.435, 23.1], [3.159, 6.269, 14.841], [6.648, 5.508, 19.471], [3.222, 0.439, 21.515], [10.239, 0.164, 19.48], [1.619, 6.891, 19.863], [2.005, 7.753, 13.687], [3.225, 4.435, 23.1], [3.303, 0.34, 19.352], [6.727, 2.967, 21.705], [3.282, 5.568, 19.462], [4.976, 5.726, 23.466], [1.473, 1.849, 21.998], [4.99, 8.535, 23.527], [8.407, 2.93, 18.436], [3.407, 1.697, 17.637], [6.728, 4.436, 23.094], [8.483, 8.535, 23.524], [6.734, 8.219, 21.703], [1.501, 8.122, 18.216], [4.947, 10.172, 16.018], [10.226, 5.695, 21.519], [5.092, 2.929, 17.8], [8.447, 4.309, 19.863], [10.236, 9.688, 23.096], [10.237, 8.217, 21.711], [9.996, 3.983, 17.865], [1.417, 9.501, 19.679], [2.918, 1.128, 14.154], [1.488, 8.532, 23.532], [10.706, 7.358, 14.117], [8.442, 7.973, 18.022], [2.944, 0.135, 15.88], [8.479, 1.851, 21.994], [6.736, 9.685, 23.095], [8.449, 6.797, 19.794], [6.246, 4.765, 14.315], [6.731, 0.443, 21.513], [8.474, 5.728, 23.472], [8.483, 7.102, 21.999], [4.98, 0.476, 23.468], [3.224, 2.963, 21.715], [10.232, 0.442, 21.508], [3.22, 5.691, 21.517], [5.623, 2.489, 15.785], [5.527, 7.298, 15.522], [3.02, 9.5, 17.749], [10.331, 6.907, 18.042], [1.477, 5.724, 23.477], [3.235, 9.685, 23.1], [8.574, 9.507, 19.553], [10.226, 2.97, 21.706], [8.916, 8.31, 14.308], [2.306, 8.907, 15.354], [1.4, 1.559, 19.657], [4.635, 4.809, 16.726], [1.553, 9.683, 12.824], [6.738, 1.626, 17.948], [3.042, 6.677, 17.576], [1.626, 4.383, 19.328], [6.65, 6.871, 18.012], [5.065, 8.37, 17.364], [6.609, 0.712, 15.575], [6.105, 1.008, 13.684], [9.286, 10.248, 15.331], [6.757, 5.747, 16.118], [5.097, 6.713, 13.458], [5.726, 3.121, 13.288], [10.45, 9.964, 11.336], [8.36, 7.29, 16.101], [4.926, 6.767, 19.91], [7.004, 9.439, 17.61], [1.357, 2.873, 17.716]]}, "notes_on_the_results": {"known_limit": "Where our DFT code holds a lanthanide's 4f shell in the core, it uses pslibrary's PAW files with an added f projector. That projector was set by agreement with VASP, so a repeat in VASP isn't wholly independent. "}, "run_times": ["melt and quench of 2 cells with the learned potential PET-MAD, 64 runs (165 atoms): 2,279 to 7,648 s each on 4 vCPUs (AMD EPYC, Intel Xeon).", "r²SCAN relaxation in our DFT code, 127 runs (165 atoms): 363 to 1,879 s each on 16 vCPUs (AMD EPYC, Intel Xeon).", "HSE06 single point in our DFT code, 4 runs (165 atoms): 775 to 1,304 s each on 16 vCPUs (AMD EPYC, Intel Xeon)."]}